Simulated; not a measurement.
{"formula": "AgCu2NbSe4", "space_group": "P-42m", "property": "point defect", "of": {"defect": "V on Nb's site"}, "method": {"name": "r²SCAN+rVV10 supercell at one k-point, searched from several starting structures in PBEsol, corrected for its size, and set against HSE06's band edges", "program": "VASP 6.6.1, with our DFT code for the band edges and the permittivity, and pydefect 0.10.1 for the correction", "known_error": "Twenty-nine levels of Ti to Cu, nearly all in tetrahedral semiconductors, were 0.2 eV from measured ones on average, but both in gaps of over 3.5 eV were 0.8 too high; formation energies were 0.5 eV off for Schottky and Frenkel pairs, nearly all in halides, and a like calculation of neutral oxygen vacancies was 0.8 eV off."}, "notes": ["Charges from +2 to −2 were calculated, in a supercell of 48 atoms whose images lie 10.0 Å apart. There, at one mean-value k-point, away from Γ, VASP relaxed 22 defect structures with PBEsol, and then, with r²SCAN+rVV10, the best at each charge that the defect held. A relaxation stops, often at its first step in the second functional, once it is predicted to gain under 4 meV more in the first or 8 meV in the second, and that gain is counted. One that runs out of steps may have up to 50 meV left. The size correction (after Kumagai and Oba) uses a static permittivity of 6.4 to 7.2 by axis.", "Where V has a partly filled d or f shell, its levels are less sure, since r²SCAN misplaces such a shell.", "An electron that might trap itself beside it wasn't sought. Only the nearest neighbours are listed, so longer bonds may be left out.", "The remaining notes are on the crystal's structure and ground state.", "r²SCAN+rVV10 puts Cu's and Ag's filled d levels too high, so such a compound's gap is typically 0.6 to 1.1 eV too narrow, and can close."], "values": {"host_band_gap_eV": 2.02, "stable_charges": [0, -1], "transition_levels": [{"charges": "0/-1", "above_valence_band_eV": 1.68, "below_conduction_band_eV": 0.34}], "formation_energy_with_fermi_level_at_valence_band_top_eV": {"0": 0.17, "-1": 1.84, "-2": 4.22}, "formation_energy_with_fermi_level_in_mid_gap_eV": 0.17, "growth_for_these_energies": {"favours_the_defect": "most", "chemical_potentials_from_elements_at_0_K_eV": {"V": -2.42, "Nb": -2.67}, "in_equilibrium_with": ["solid Ag₂Se from the Materials Project", "solid NbSe₂ from the Materials Project", "solid NbSe₃ from the Materials Project", "solid Cu₃VSe₄ from the Materials Project"]}, "unpaired_electrons": {"0": 0, "-1": 1}, "capture_of_a_carrier": {"charge_before": -1, "captures": "hole", "zero_phonon_line_eV": 1.68, "relaxation_energy_eV": 0.09, "mean_phonon_energy_meV": 27, "huang_rhys_factor": 3.5, "classical_barrier_to_nonradiative_capture_eV": 6.69, "emission_peak_if_radiative_eV": 1.58, "emission_width_at_300_K_eV": 0.17}}, "structure": {"cell": {"a": 5.649, "c": 6.034}, "sites": [["Ag", "1a", 0, 0, 0], ["Cu", "2f", 0.5, 0, 0.5], ["Nb", "1c", 0, 0, 0.5], ["Se", "4n", 0.2566, 0.2566, 0.274]], "relaxed_in": "r²SCAN+rVV10", "starting_structure": "a calculated one, made by putting other elements into a structure from the Materials Project or the Crystallography Open Database and relaxing it with the learned potential PET-OMat"}, "ground_state": {"method": "r²SCAN+rVV10", "program": "our DFT code", "energy_above_hull_meV_per_atom": 0, "magnetic_order": "none"}, "notes_on_the_results": {"notes": ["Aligned by the mean electrostatic potential, HSE06's valence-band top lies 0.42 eV below r²SCAN+rVV10's, and its conduction-band bottom 0.21 eV above r²SCAN+rVV10's, whose gap is 1.40 eV with the supercell's settings. Unless it is said below, a deep level stays put while those edges move, so its depth changes by that edge's shift.", "At a charge of 0, it has 4 Se at 2.37 Å and 4 Cu at 2.80 Å, where Nb had 4 Se at 2.46 Å and 4 Cu at 2.82 Å. At a charge of −1, with one unpaired electron and 82% of the atoms' spin on one V, it has 4 Se at 2.42 Å and 4 Cu at 2.81 Å, where Nb had 4 Se at 2.46 Å and 4 Cu at 2.82 Å.", "At a charge of −1 the defect can capture a hole from the valence-band top, which frees 1.68 eV. The atoms then move, by 1.0 amu^½ Å in mass-weighted distance, and give 0.09 eV to phonons, so the emission peaks at 1.58 eV. By the forces that set off that motion, the phonons' mean energy is 27 meV, and so the Huang–Rhys factor is 3.5. That makes the band 0.12 eV wide at half its height in the cold, and 0.17 eV at 300 K. The two states' parabolas cross 6.7 eV up, which is the classical barrier to capture without light. Any error in HSE06's gap passes into these energies. Stiff modes rule the phonons' mean energy, so the Huang–Rhys factor is a lower bound. This isn't the light of a transition within V's own d or f shells, which wasn't calculated. In our tests in GaN, this method's emission peaks were 0.15 to 0.9 eV too low.", "With the Fermi level less than 0.18 eV below the conduction-band bottom its energy is below zero, so it would form until it had pushed the Fermi level back."]}, "run_times": {"this_property": ["Our DFT code, r²SCAN single point, 2 runs (8 atoms): 7 s (48 k-points) and 19 s (192 k-points) on 4 vCPUs (AMD EPYC).", "Our DFT code, r²SCAN single point with band energies, 2 runs (8 atoms, 48 k-points): 14 s (bands at 20 k-points) and 38 s (bands at 41 k-points) on 4 vCPUs.", "Our DFT code, HSE06 single point with band energies (8 atoms, 5×5×5 k-mesh, bands at 7 k-points): 2.3 min on 16 vCPUs (Intel Xeon).", "Our DFT code, r²SCAN single point with band energies (8 atoms, 5×5×5 k-mesh, bands at 4 k-points): 8 s on 4 vCPUs (AMD EPYC).", "Our DFT code, r²SCAN DFPT Γ-point phonons, permittivity and Born charges with their ground state (8 atoms, 5×5×5 k-mesh, further k-points of its own for the field's response): 36 s on 16 vCPUs (Intel Xeon).", "pydefect, finite-size charge corrections, 22 runs: 2 to 3 s each on 4 vCPUs (AMD EPYC), summing to 47 s.", "Its runs, timed or not, include those on the perfect crystal, and any on an element, but not those behind its hull of competing phases."]}}